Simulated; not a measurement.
{"formula": "Ti2GeSi3", "space_group": "Pmmn", "property": "surface energy and work function", "of": {"face": "(0 0 1)", "terminations": ["Si, with Ti at 0.58 Å beneath it as cut", "Ge, with Ti at 0.67 Å beneath it as cut"]}, "method": {"name": "r²SCAN on a slab", "program": "dft", "known_error": "In our r²SCAN tests, work functions were 0.2 eV too low on average and up to 0.7 (37 faces of 16 crystals), and five elements' mean surface energies within 21% of measurement; compounds' are untested."}, "notes": ["The surface stress is rough: in our test on one face of a metal, it went from 0.8 to 1.9 N/m with the mesh and the thickness.", "The cut breaks 15.7 Ge–Si (2.46 Å), 15.7 Ti–Ge (2.88 Å), 15.7 Ti–Si (2.95 Å) and 15.7 Ti–Ti (3.44 Å) bonds per nm², for the two new faces together.", "The slab's two sides differ, so its energy and stress are their means, and any pair of numbers is in the order of the terminations.", "The slab is bare and stoichiometric. A learned potential (PET-OMat) chose its cut and starting positions, from which r²SCAN relaxed it, with its middle held. A reconstruction may have been missed, and no other thickness was tried."], "values": {"mean_surface_energy_J_per_m2": 1.44, "work_function_eV": [4.19, 4.16], "mean_tensile_surface_stress_averaged_over_directions_N_per_m": 2.0, "outer_atoms_move_out_from_slab_middle_A": [{"Si": -0.11}, {"Ge": -0.08}]}, "structure": {"origin_choice": 2, "cell": {"a": 3.553, "b": 3.582, "c": 13.816}, "sites": [["Ti", "2a", 0.25, 0.25, 0.1443], ["Ti", "2b", 0.25, 0.75, 0.3567], ["Ge", "2a", 0.25, 0.25, 0.8074], ["Si", "2a", 0.25, 0.25, 0.4999], ["Si", "2b", 0.25, 0.75, 0], ["Si", "2b", 0.25, 0.75, 0.6856]], "relaxed_in": "r²SCAN", "starting_structure": "an ordered model of a disordered alloy, made by putting other elements into a structure from the Materials Project or the Crystallography Open Database and relaxing it with the learned potential PET-OMat", "slab": {"atoms": 12, "thickness_A": 13.8, "surface_cell": {"a": 3.55, "b": 3.58, "gamma": 90.0}}}, "ground_state": {"method": "r²SCAN", "program": "dft", "energy_above_hull_meV_per_atom": 38, "magnetic_order": "none"}, "run_times": {"this_property": ["The learned potential PET-OMat, first guess at the structure, which DFT may not use (12 atoms): 10 s on 4 vCPUs (Intel Xeon).", "The learned potential PET-OMat, screening and relaxations of candidate slabs, 3 runs (at most 112 atoms): from 26 s (1 face) to 2.5 min (13 faces) on 16 vCPUs, summing to 3.4 min.", "r²SCAN relaxation in a fixed cell, 3 runs (cell with vacuum): from 13 s (12 atoms, 121 k-points, 5 steps) to 27 s (36 atoms, 33 k-points, 5 steps) on 16 vCPUs (AMD EPYC), summing to 66 s.", "r²SCAN single point, 6 runs: from 9 s (12 atoms, 1,280 k-points) to 65 s (36 atoms, 64 k-points, cell with vacuum) on 16 vCPUs, summing to 2.5 min.", "Together these used 1.9 vCPU-hours.", "These runs were for 3 cuts of its faces together."]}}